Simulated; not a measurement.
{"formula": "Lu2Ge2O7", "space_group": "C2/m", "property": "relaxed structure and formation energy", "method": {"name": "r²SCAN", "program": "dft", "known_error": "On oxides and halides in our tests, it missed measured formation enthalpies by 0.07 eV per atom and volumes by 1% on average. Its competing phases and elements may have used any of our builds. Put on one zero, their energies agreed within 0.13 meV per atom in nine of ten, but about one magnetic run in fifty ended in another state."}, "notes": ["A learned potential took the relaxation's first steps, and DFT finished it. No distortion of lower symmetry was looked for, except any that an order of spins or orbitals brings, so the crystal may be unstable against one.", "The hull is built from a list of measured and predicted phases of these elements, in the same method. Most of those were relaxed by a learned potential and then loosely by DFT, which in a few left the potential's cell as it was.", "A label such as O1 counts that element's sites, in the structure's order.", "The formation energy is relative to hcp Lu (ferromagnetic in r²SCAN, unlike the real metal; the moments lower that metal by about 25 meV per Lu atom), diamond Ge and O₂ molecules.", "The gap in r²SCAN is typically 20 to 30% too narrow, by our tests."], "structure": {"cell": {"a": 6.862, "b": 8.99, "c": 4.953, "beta": 102.37}, "sites": [["Lu", "4g", 0, 0.3071, 0], ["Ge", "4i", 0.231, 0, 0.4084], ["O", "2c", 0, 0, 0.5], ["O", "4i", 0.4023, 0, 0.7252], ["O", "8j", 0.2398, 0.1606, 0.211]], "relaxed_in": "r²SCAN", "before_relaxation": {"source": "a calculated one from the Alexandria database", "space_group": "C2/m", "cell": {"a": 6.867, "b": 9.06, "c": 4.991, "beta": 102.56}, "sites": [["Lu", "4g", 0, 0.3083, 0], ["Ge", "4i", 0.2313, 0, 0.4053], ["O", "2c", 0, 0, 0.5], ["O", "4i", 0.4039, 0, 0.7259], ["O", "8j", 0.2389, 0.1614, 0.2076]]}}, "values": {"formation_energy_eV_per_atom": -2.808, "energy_above_hull_meV_per_atom": 28, "cohesive_energy_eV_per_atom": 6.11, "band_gap_eV": 4.5, "gap_is_direct": true, "least_direct_gap_eV": 4.5, "density_g_per_cm3": 6.76, "volume_Å3_per_atom": 13.57, "magnetic_order": "none", "dimensions_of_bonding": 3, "is_polar": false, "nearest_neighbours_Å": {"Ge–O": 1.74, "Lu–O": 2.19}, "neighbours": {"Lu": "6 O (2 at 2.19, 2 at 2.22 and 2 at 2.27 Å)", "Ge": "4 O (1 at 1.74 and 3 at 1.75 Å) [GeO₄ tetrahedron, angles 104 to 114°]", "O1": "2 Ge at 1.74 Å (180° apart)", "O2": "1 Ge at 1.75 Å and 2 Lu at 2.22 Å", "O3": "1 Ge at 1.75 Å and 2 Lu at 2.19 and 2.27 Å"}, "shortest_distances_of_other_pairs_Å": {"Lu–Lu": 3.47, "Lu–Ge": 3.48, "Ge–Ge": 3.48}, "lowest_mixture_of_other_formulas": [{"formula": "Lu6Ge4O17", "space_group": "P2/c", "share_of_atoms": 0.818, "formation_energy_eV_per_atom": -3.012, "structure_is_from": "the Materials Project"}, {"formula": "GeO2", "space_group": "P4_2/mnm", "share_of_atoms": 0.182, "formation_energy_eV_per_atom": -1.818, "structure_is_from": "the Materials Project"}], "energy_above_that_mixture_meV_per_atom": -13}, "measured": ["Measured on Lu2Ge2O7 (P41212): volume 12.43 Å³/atom (diffraction).", "Measured on Lu2Ge2O7 (P41212): volume 12.57 Å³/atom (diffraction)."], "notes_on_the_results": {"notes": ["Through its 6 O, Lu shares edges with 3 Lu, and corners with 6 Ge. Through its 4 O, Ge shares corners with 6 Lu and 1 Ge (Ge–O–Ge 180°).", "The crystal lies 28 meV per atom above another structure of this formula, one built by analogy with a form of Ho₂Ge₂O₇, in space group Fd-3m. That structure has a formation energy of −2.836 eV per atom and 10.7 Å³ per atom, and is listed with 22 atoms in its primitive cell. On its own mesh of k-points, that structure's gap is 4.1 eV in r²SCAN.", "Another structure of this formula, a measured one (COD 1563634) in space group P4_12_12, lies 9 meV per atom below the crystal.", "No moments survive from a start with parallel spins.", "The band gap is direct, at Γ. The valence bands are as high at a point near k = (0, 0.33, 0), to within 0.01 eV. Here k is in the reciprocal axes of the conventional cell."]}, "run_times": {"relaxation_and_ground_state": ["The learned potential PET-MAD, first guess at the structure, which DFT may not use (11 atoms): 10 s on 4 vCPUs (Intel Xeon).", "r²SCAN single point, 2 runs (11 atoms): 6 s (75 k-points, spin-polarised) and 19 s (288 k-points) on 4 vCPUs.", "r²SCAN relaxation (11 atoms, 75 k-points, 5 steps): 26 s on 4 vCPUs (Intel Xeon Platinum 8375C).", "r²SCAN single point with band energies (11 atoms, 75 k-points, bands at 126 k-points): 40 s on 16 vCPUs (Intel Xeon).", "r²SCAN single point with band energies (11 atoms, 75 k-points, bands at 14 k-points): 7 s on 4 vCPUs (Intel Xeon 6975P-C).", "Together these used 15 vCPU-minutes."]}}